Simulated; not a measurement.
{"formula": "Cs2KNbTe4", "space_group": "I-42m", "property": "relaxed structure and formation energy", "method": {"name": "r²SCAN+rVV10", "program": "dft"}, "notes": ["A learned potential took the relaxation's first steps, and DFT finished it. No distortion of lower symmetry was looked for, except any that an order of spins or orbitals brings, so the crystal may be unstable against one.", "The values with spin–orbit coupling rest on a further run, with no atom moved. All the others leave it out.", "The hull is built from a list of measured and predicted phases of these elements, in the same method. Most of those were relaxed by a learned potential and then loosely by DFT, which in a few left the potential's cell as it was.", "In our tests the cohesive energies of 22 transition metals missed by 0.4 eV per atom on average, and a compound carries its elements' errors in proportion.", "The formation energy is relative to bcc Cs, bcc K, bcc Nb and trigonal Te.", "Our list of phases has no other structure of this formula, so none was compared.", "The gap in r²SCAN+rVV10 is typically 20 to 30% too narrow, by our tests.", "With spin–orbit coupling a gap in r²SCAN+rVV10 is usually too narrow, so it needn't be nearer the real one than the gap without."], "structure": {"cell": {"a": 9.116, "c": 8.401}, "sites": [["Cs", "4c", 0, 0.5, 0], ["K", "2a", 0, 0, 0], ["Nb", "2b", 0, 0, 0.5], ["Te", "8i", 0.1661, 0.1661, 0.3184]], "relaxed_in": "r²SCAN+rVV10", "before_relaxation": {"source": "a calculated one from the Open Quantum Materials Database", "space_group": "I-42m", "cell": {"a": 9.312, "c": 8.602}, "sites": [["Cs", "4c", 0, 0.5, 0], ["K", "2a", 0, 0, 0], ["Nb", "2b", 0, 0, 0.5], ["Te", "8i", 0.1635, 0.1635, 0.322]]}}, "values": {"formation_energy_eV_per_atom": -0.978, "energy_above_hull_meV_per_atom": 46, "cohesive_energy_eV_per_atom": 3.39, "band_gap_eV": 1.38, "gap_is_direct": true, "least_direct_gap_eV": 1.38, "density_g_per_cm3": 4.32, "volume_Å3_per_atom": 43.63, "magnetic_order": "none", "formation_energy_with_spin_orbit_eV_per_atom": -0.974, "band_gap_with_spin_orbit_eV": 1.24, "least_direct_gap_with_spin_orbit_eV": 1.24, "dimensions_of_bonding": 3, "is_polar": false, "nearest_neighbours_Å": {"Nb–Te": 2.63, "K–Te": 3.43, "Cs–Te": 3.73}, "neighbours": {"Cs": "8 Te (4 at 3.73 and 4 at 4.33 Å) and 2 Cs at 4.20 Å [CsTe₈ triangular dodecahedron]", "K": "4 Te at 3.43 Å [KTe₄, with angles of 77 and 128°]", "Nb": "4 Te at 2.63 Å [NbTe₄ tetrahedron]", "Te": "1 Nb at 2.63 Å, 1 K at 3.43 Å and 4 Cs (2 at 3.73 and 2 at 4.33 Å)"}, "lowest_mixture_of_other_formulas": [{"formula": "Cs3NbTe4", "space_group": "Pnma", "share_of_atoms": 0.667, "formation_energy_eV_per_atom": -1.056, "structure_is_by_analogy": true}, {"formula": "K3NbTe4", "space_group": "Pnma", "share_of_atoms": 0.333, "formation_energy_eV_per_atom": -0.959, "structure_is_by_analogy": true}], "energy_above_that_mixture_meV_per_atom": 46}, "notes_on_the_results": {"notes": ["The relaxed crystal is itself among the listed phases, one from OQMD.", "No moments survive from a start with parallel spins.", "The band gap is direct, at the zone-boundary point k = (1, 0, 0). Here k is in the reciprocal axes of the conventional cell."], "on_the_method": {"known_error": "On compounds with a large volume per atom in our tests, it missed measured formation enthalpies by 0.06 eV per atom and volumes by 1.7% on average. Its competing phases and elements may have used any of our builds. Put on one zero, their energies agreed within 0.13 meV per atom in nine of ten, but about one magnetic run in fifty ended in another state."}}, "run_times": {"relaxation_and_ground_state": ["The learned potential PET-MAD, first guess at the structure, which DFT may not use (8 atoms): 9 s on 4 vCPUs (AMD EPYC).", "r²SCAN+rVV10 single point, 2 runs (8 atoms, 3×3×3 k-mesh): 14 s and 22 s (spin-polarised) on 4 vCPUs (Intel Xeon).", "r²SCAN+rVV10 relaxation (8 atoms, 3×3×3 k-mesh, 6 steps): 30 s on 4 vCPUs (Intel Xeon).", "r²SCAN+rVV10 relaxation (8 atoms, 5×5×5 k-mesh, 2 steps): 19 s on 16 vCPUs (Intel Xeon).", "r²SCAN+rVV10 single point with band energies, 2 runs (8 atoms, 3×3×3 k-mesh): 11 s (bands at 3 k-points) and 21 s (bands at 37 k-points) on 4 vCPUs (AMD EPYC).", "r²SCAN+rVV10+SOC single point with band energies, 2 runs (8 atoms, 3×3×3 k-mesh): 6 s (bands at 7 k-points) and 12 s (with a search for the band edges over many further k-points) on 16 vCPUs.", "Together these used 17 vCPU-minutes."]}}